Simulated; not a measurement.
{"series": "Guests making the same hops into vacancies of amorphous W₄N, in which only the guest changes", "guest": "Ti", "host": "amorphous W₄N", "what": "One Ti atom on a site of W, hopping into a vacancy of that site's element beside it. A real glass needn't diffuse by vacancies, which can close up, above all when it's warm.", "method": "Plane-wave PAW DFT in our DFT code, in neutral cells at the host's own lattice, with a Gaussian smearing of 0.1 eV and no vibrational terms. r²SCAN relaxed the atoms to about 0.025 eV/Å, and ran climbing-image elastic bands to 0.06, at the one k-point (¼, ¼, ¼) and without the program's default test that a top has only one unstable direction. Its energies are single points with a search for lower electronic states, on a shifted 2×2×2 mesh, with a smooth cutoff centred on 510 eV, and are extrapolated to no smearing. PBEsol and RPBE have the same structures, scaled to the host's volume in that functional, with no relaxation or search of their own, so a very low barrier can come out negative. They start from r²SCAN's state, or for a foreign guest from V to Ni afresh, with a moment on it.", "search": "The learned potential PET-MAD-S 1.6 tried 24 random vacancies, each with up to three of its nearest like atoms. 24 stayed open at both ends of a hop with a barrier, and each took its easiest such hop. r²SCAN ran 12 of them for the host's own atom, and these are among those that it confirmed. So they aren't a fair sample of all its sites, and probably favour that atom over a guest. A guest starts from that atom's band. The potential also relaxed three bowed paths for it, and r²SCAN ran the lowest that went another way, if that was about as low. Other neighbours' hops, and the vacancy's way back round the guest, weren't tried.", "definitions": "The substitution energy is that of exchanging a host atom for the guest, with both elements as reservoirs. It and the binding count from any lower state to which the host relaxed once its atom was put back (host_settled_by_eV). A vacancy's formation energy is against its own element too. The binding is positive where the guest makes the vacancy cheaper to form. The barrier is the path's top over its start. The activation over the host's own atom is the guest's barrier, less that atom's on the same hop and less the binding. An element's reference is its crystal, relaxed in each functional: hexagonal close-packed Ti; body-centred cubic W. A rate is (kT/h) exp(−barrier/kT), with that prefactor assumed, for a guest that is already at the start. It ignores the hop back, and so is no rate of diffusion. Neighbours lie within 0.45 Å of the sum of the two covalent radii. Charges and volumes are Bader's, and are null where the program warned of unstable basins at or beside the guest, and for Be, whose charges proved erratic. Moments are Hirshfeld's, and in a host that is otherwise no magnet a small one on the cell alone may be an artefact. atoms_near lists those within 3.6 Å of the guest, by their x, y and z from it in Å. band is at the one k-point, and gives each image's distance of the guest from its start in Å, and its energy in eV. Of the other bands, an unfinished one was usually stopped as too high, so its top is no saddle, and one to no well ends under 0.05 eV below its top. band's_warnings are the program's own codes. estimated_change_at_a_relaxed_volume_eV comes from the pressures and the bulk modulus, and isn't included in any value.", "lab_check": "This sort of host hasn't been checked. In metallic glasses, changes between guests in the main method's mean activation over the host's own atom missed those in measured activation energies of diffusion by 105% of their size.", "known_errors": "Sites differ, and one guest's barriers in one host scatter by a median 60% of their mean. A missed path leaves a barrier too high. Twice as many bowed paths from another seed moved 48 barriers by a mean of 0.000 eV (0.0% of their mean size). Going from the one k-point to the mesh moved 1309 barriers of voids and vacancies by a mean of 0.05 eV (5% of their mean size), and a 3×3×3 mesh then moved 16 voids' barriers by a mean of 0.02 eV (1% of their mean size). VASP's r²SCAN, on the same structures, differed from 23 barriers by a mean of 0.005 eV (0.5% of their mean size). The test of a top's order left 13 voids' barriers unchanged, 12 of them in metallic glasses. Three more, in trial cells of nitrides, gave no comparison, as the repeat found a lower start. No larger cell was tried.", "the_host": {"cells": "3 periodic cells with no surface, chosen from four or five for a low energy and no strong Bragg peak, though so small a cell can be partly ordered or demixed. Learned potentials quenched them from the melt (NEP89, under 1 GPa, at about 200 and 600 K/ps; PET-MAD-S 1.6 at about 1000 K/ps), with springs to keep hot anions from pairing. The learned PET-MAD-S 1.6 annealed each briefly and kept whichever of 550 or more local disturbances, swaps of unlike atoms among them, lowered it, and r²SCAN relaxed it to about zero stress. Such a glass can still settle further, and a deposited film can be more porous, less pure or crystalline.", "atoms_in_a_cell": {"N": 20, "W": 80}, "in_r²SCAN_without_spin": {"density_g_cm3": 17.42, "one_cell's_rough_bulk_modulus_GPa": 300, "states_at_the_Fermi_level_per_eV_and_atom": 0.53, "mean_Bader_charges_e": {"N": -1.56, "W": 0.39}}}, "over_the_hops": {"on_W_sites": {"substitution_energy_eV": {"count": 4, "mean": {"r²SCAN": -0.95, "PBEsol": -0.87, "RPBE": -0.83}, "r²SCAN's_range": [-1.42, -0.61], "r²SCAN's_standard_error": 0.19, "methods'_agreement_beyond_0.05_eV": {"on_each_member's_sign": {"agree": 4, "disagree": 0}, "on_each_pair's_order": {"agree": 6, "disagree": 0}}}, "binding_to_the_vacancy_eV": {"count": 2, "mean": {"r²SCAN": 0.11, "PBEsol": 0.09, "RPBE": 0.1}, "r²SCAN's_range": [-0.06, 0.29], "r²SCAN's_standard_error": 0.17, "methods'_agreement_beyond_0.05_eV": {"on_each_member's_sign": {"agree": 2, "disagree": 0}, "on_each_pair's_order": {"agree": 1, "disagree": 0}}}, "barrier_eV": {"count": 3, "mean": {"r²SCAN": 0.44, "PBEsol": 0.35, "RPBE": 0.4}, "r²SCAN's_range": [0.15, 0.62], "r²SCAN's_standard_error": 0.15, "methods'_agreement_beyond_0.05_eV": {"on_each_member's_sign": {"agree": 3, "disagree": 0}, "on_each_pair's_order": {"agree": 2, "disagree": 0, "too_close_to_tell": 1}}}, "activation_over_the_host's_own_atom_eV": {"count": 2, "mean": {"r²SCAN": -0.86, "PBEsol": -0.76, "RPBE": -0.78}, "r²SCAN's_range": [-0.87, -0.85], "r²SCAN's_standard_error": 0.01, "methods'_agreement_beyond_0.05_eV": {"on_each_member's_sign": {"agree": 2, "disagree": 0}, "on_each_pair's_order": {"agree": 0, "disagree": 0, "too_close_to_tell": 1}}}}}, "hops": [{"hop": 1, "cell": 1, "between_sites_of": "W", "barrier_eV": {"r²SCAN": 0.56, "PBEsol": 0.5, "RPBE": 0.52}, "end_over_start_eV": {"r²SCAN": -0.35, "PBEsol": -0.44, "RPBE": -0.38}, "substitution_energy_eV": {"r²SCAN": -0.61, "PBEsol": -0.54}, "binding_to_the_vacancy_eV": {"r²SCAN": -0.06, "PBEsol": -0.07, "RPBE": -0.06}, "activation_over_the_host's_own_atom_eV": {"r²SCAN": -0.87, "PBEsol": -0.8, "RPBE": -0.82}, "barrier_of_the_host's_own_atom_eV": {"r²SCAN": 1.49, "PBEsol": 1.36, "RPBE": 1.4}, "vacancy's_formation_energy_with_no_guest_eV": {"r²SCAN": 2.78, "PBEsol": 2.84, "RPBE": 2.61}, "log10_of_the_hop's_rate_per_s": {"100 °C": {"r²SCAN": 5.3, "PBEsol": 6.2, "RPBE": 5.9, "spread": 0.9}, "400 °C": {"r²SCAN": 9.0, "PBEsol": 9.4, "RPBE": 9.3, "spread": 0.4}}, "in_r²SCAN": {"with_no_vacancy": {"distance_from_the_site_Å": 0.1, "neighbours": {"W": {"count": 12, "shortest_Å": 2.61, "mean_Å": 2.81}}, "charge_e": 1.28, "volume_Å³": 9.1, "moment_μB": 0.0}, "at_the_start": {"neighbours": {"W": {"count": 11, "shortest_Å": 2.6, "mean_Å": 2.84}}, "charge_e": 1.28, "volume_Å³": 9.9, "moment_μB": 0.0, "atoms_near": "W -1.45 -1.57 1.47; W 2.64 0.13 0.57; W 1.51 1.49 -1.68; W -0.64 -0.15 -2.66; W -0.96 2.39 -1.00; W -2.69 -0.31 -0.70; W 0.59 0.17 2.77; W 1.93 -1.53 -1.57; W 1.08 2.49 1.10; W -0.65 -2.58 -1.27; W 1.73 -2.06 1.81"}, "at_the_top": {"neighbours": {"W": {"count": 13, "shortest_Å": 2.55, "mean_Å": 3.11}}, "charge_e": 1.26, "volume_Å³": 10.6, "moment_μB": 0.0, "atoms_near": "W -0.97 -2.13 1.03; W -0.38 2.08 -1.58; W -2.27 -0.80 -1.17; W 1.25 -0.32 2.40; W 1.65 2.08 0.73; W 1.99 1.01 -2.05; W -0.15 -0.60 -2.97; W 3.04 -0.28 0.14; W -0.19 -3.04 -1.68; W -3.08 1.73 -0.31"}, "moving_most_across_the_top": "the guest", "at_the_end": {"neighbours": {"W": {"count": 11, "shortest_Å": 2.66, "mean_Å": 2.84}}, "charge_e": 1.27, "volume_Å³": 10.0, "moment_μB": 0.0}, "jump_Å": 2.09, "neighbours_left_behind": 6, "other_atoms_that_moved_over_1_Å": [], "band": [[0.0, 0.0], [0.0, 0.08], [0.2, 0.15], [0.8, 0.48], [1.4, 0.29], [1.9, -0.12], [2.1, -0.38]], "moved_with_spin": false, "rise_in_the_cell's_pressure_from_start_to_top_GPa": -0.3, "estimated_change_at_a_relaxed_volume_eV": {"barrier": -0.02}}}, {"hop": 2, "cell": 1, "between_sites_of": "W", "doubts": ["Some of these results are doubtful; see the notes after them."], "barrier_eV": {"r²SCAN": 0.15, "PBEsol": 0.06, "RPBE": 0.15}, "end_over_start_eV": {"r²SCAN": -0.31, "PBEsol": -0.38, "RPBE": -0.4}, "substitution_energy_eV": {"r²SCAN": -1.42, "PBEsol": -1.31, "RPBE": -1.28}, "binding_to_the_vacancy_eV": {"r²SCAN": 0.29, "PBEsol": 0.24, "RPBE": 0.26}, "activation_over_the_host's_own_atom_eV": {"r²SCAN": -0.85, "PBEsol": -0.72, "RPBE": -0.75}, "barrier_of_the_host's_own_atom_eV": {"r²SCAN": 0.72, "PBEsol": 0.54, "RPBE": 0.64}, "vacancy's_formation_energy_with_no_guest_eV": {"r²SCAN": 2.78, "PBEsol": 2.98, "RPBE": 2.64}, "log10_of_the_hop's_rate_per_s": {"100 °C": {"r²SCAN": 10.9, "PBEsol": 12.1, "RPBE": 10.9, "spread": 1.2}, "400 °C": {"r²SCAN": 12.0, "PBEsol": 12.7, "RPBE": 12.1, "spread": 0.7}}, "in_r²SCAN": {"with_no_vacancy": {"distance_from_the_site_Å": 0.1, "neighbours": {"N": {"count": 2, "shortest_Å": 2.01, "mean_Å": 2.03}, "W": {"count": 12, "shortest_Å": 2.68, "mean_Å": 2.97}}, "charge_e": 1.43, "volume_Å³": 9.3, "moment_μB": 0.0}, "at_the_start": {"neighbours": {"N": {"count": 2, "shortest_Å": 2.0, "mean_Å": 2.0}, "W": {"count": 11, "shortest_Å": 2.75, "mean_Å": 3.0}}, "charge_e": 1.48, "volume_Å³": 9.9, "moment_μB": 0.0, "atoms_near": "N 0.89 1.23 -1.30; N 0.14 -1.99 -0.12; W -0.79 2.42 -1.04; W -1.99 -2.04 0.17; W -0.72 0.46 2.74; W -0.10 0.19 -2.90; W 0.14 -2.13 2.02; W 0.41 2.54 1.47; W -2.67 0.22 -1.29; W 2.22 -1.99 -0.11; W 2.70 0.40 -1.46; W -0.97 -2.09 -2.20; W -2.60 1.93 1.15"}, "at_the_top": {"neighbours": {"N": {"count": 2, "shortest_Å": 2.0, "mean_Å": 2.01}, "W": {"count": 11, "shortest_Å": 2.76, "mean_Å": 2.99}}, "charge_e": 1.48, "volume_Å³": 9.9, "moment_μB": 0.0, "atoms_near": "N 0.85 1.21 -1.35; N -0.02 -2.01 -0.17; W -0.83 2.40 -1.08; W -2.16 -1.86 0.22; W -0.82 0.42 2.71; W 0.31 2.51 1.45; W 0.02 -2.17 1.97; W 2.09 -2.06 -0.15; W -0.13 0.15 -2.93; W -2.60 0.27 -1.46; W 2.63 0.34 -1.51; W -1.04 -2.11 -2.14; W -2.72 1.82 1.07"}, "moving_most_across_the_top": "N, 3.8 Å from the guest", "at_the_end": {"neighbours": {"N": {"count": 1, "shortest_Å": 2.64, "mean_Å": 2.64}, "W": {"count": 13, "shortest_Å": 2.64, "mean_Å": 3.05}}, "charge_e": 1.34, "volume_Å³": 10.8, "moment_μB": 0.0}, "jump_Å": 2.31, "neighbours_left_behind": 6, "other_atoms_that_moved_over_1_Å": [], "band": [[0.0, 0.0], [0.1, 0.15], [0.2, 0.0], [0.3, -0.08], [1.0, 0.11], [1.7, -0.23], [2.1, -0.38], [2.0, -0.37], [2.4, -0.35], [2.4, -0.26], [2.3, -0.27]], "band's_warnings": ["neb_end_point"], "moved_with_spin": false, "rise_in_the_cell's_pressure_from_start_to_top_GPa": -0.5, "estimated_change_at_a_relaxed_volume_eV": {"barrier": -0.02}}, "notes_on_the_results": {"doubts": ["The motion across the top is chiefly that of other atoms, so the barrier of the hopping atom's own step may differ."]}}, {"hop": 3, "cell": 2, "between_sites_of": "W", "no_barrier": "From both sites the guest relaxed to within 1 Å of one place, so it makes no hop between them.", "no_binding": "The guest's places with and without the vacancy are 1.2 Å apart, so the difference between two sites might count as binding.", "substitution_energy_eV": {"r²SCAN": -0.66, "PBEsol": -0.61, "RPBE": -0.56}, "barrier_of_the_host's_own_atom_eV": {"r²SCAN": 0.39, "PBEsol": 0.3, "RPBE": 0.37}, "vacancy's_formation_energy_with_no_guest_eV": {"r²SCAN": 1.91, "PBEsol": 2.06, "RPBE": 1.84}, "in_r²SCAN": {"with_no_vacancy": {"distance_from_the_site_Å": 0.0, "neighbours": {"W": {"count": 12, "shortest_Å": 2.58, "mean_Å": 2.89}}, "charge_e": 1.24, "volume_Å³": 9.8, "moment_μB": 0.0}, "at_the_start": {"neighbours": {"W": {"count": 14, "shortest_Å": 2.65, "mean_Å": 3.19}}, "charge_e": 1.31, "volume_Å³": 11.6, "moment_μB": 0.0, "atoms_near": "W 1.89 1.82 0.43; W 1.41 -0.97 2.08; W -1.10 -2.61 0.62; W -0.40 2.51 -1.42; W -2.39 -1.27 -1.31; W -0.62 0.37 -2.92; W 0.09 -2.56 -1.93; W 2.19 1.00 -2.14; W 1.75 -2.86 0.23; W -0.47 3.19 1.01; W 3.36 -0.53 -0.05; N -3.42 0.42 -0.35; W 1.01 1.76 2.96"}}}, {"hop": 4, "cell": 3, "between_sites_of": "W", "no_binding": "The guest's places with and without the vacancy are 1.1 Å apart, so the difference between two sites might count as binding.", "barrier_eV": {"r²SCAN": 0.62, "RPBE": 0.55}, "end_over_start_eV": {"r²SCAN": -0.61, "PBEsol": -0.75, "RPBE": -0.52}, "substitution_energy_eV": {"r²SCAN": -1.1, "PBEsol": -1.01, "RPBE": -0.98}, "barrier_of_the_host's_own_atom_eV": {"r²SCAN": 0.61, "RPBE": 0.56}, "vacancy's_formation_energy_with_no_guest_eV": {"r²SCAN": 2.11, "PBEsol": 2.2, "RPBE": 1.99}, "log10_of_the_hop's_rate_per_s": {"100 °C": {"r²SCAN": 4.6, "PBEsol": 6.3, "RPBE": 5.5, "spread": 1.7}, "400 °C": {"r²SCAN": 8.5, "PBEsol": 9.5, "RPBE": 9.1, "spread": 1.0}}, "in_r²SCAN": {"with_no_vacancy": {"distance_from_the_site_Å": 0.2, "neighbours": {"N": {"count": 1, "shortest_Å": 2.16, "mean_Å": 2.16}, "W": {"count": 11, "shortest_Å": 2.59, "mean_Å": 3.01}}, "charge_e": 1.3, "volume_Å³": 10.5, "moment_μB": 0.0}, "at_the_start": {"neighbours": {"N": {"count": 1, "shortest_Å": 1.98, "mean_Å": 1.98}, "W": {"count": 12, "shortest_Å": 2.71, "mean_Å": 3.15}}, "charge_e": 1.37, "volume_Å³": 11.5, "moment_μB": 0.0, "atoms_near": "N 1.49 -1.13 0.66; W -1.31 -0.02 2.37; W 0.66 -0.57 -2.66; W 2.04 2.00 -0.72; W 2.67 -1.02 -1.01; W 0.46 -2.65 1.41; W -1.51 -1.76 -2.03; W 1.21 2.03 2.05; W -2.41 -1.95 0.50; W 2.87 0.21 1.34; W -1.34 2.74 1.60; N -1.68 2.33 -1.90"}, "at_the_top": {"neighbours": {"W": {"count": 12, "shortest_Å": 2.67, "mean_Å": 3.18}}, "charge_e": 1.25, "volume_Å³": 12.7, "moment_μB": 0.0, "atoms_near": "W -1.11 -0.09 2.43; W 0.85 -0.71 -2.47; N 2.28 -1.38 1.07; W -1.40 -1.87 -1.95; W 2.28 1.92 -0.71; W -2.22 -2.07 0.63; W 0.78 -2.69 1.46; W 1.38 1.94 2.16; W 2.93 -1.03 -0.89; N -1.58 2.21 -1.80; W -1.18 2.73 1.71; W -3.24 0.51 1.17; W 0.35 2.24 -2.66; W 3.24 0.35 1.34; N 0.83 3.30 -0.93"}, "moving_most_across_the_top": "the guest", "at_the_end": {"neighbours": {"N": {"count": 1, "shortest_Å": 2.06, "mean_Å": 2.06}, "W": {"count": 12, "shortest_Å": 2.88, "mean_Å": 3.06}}, "charge_e": 1.4, "volume_Å³": 11.3, "moment_μB": 0.0}, "jump_Å": 1.44, "neighbours_left_behind": 5, "other_atoms_that_moved_over_1_Å": ["N 1.1"], "band": [[0.0, 0.0], [0.1, 0.06], [0.2, 0.22], [0.2], [0.5, 0.37], [0.9, -0.02], [1.1, -0.38], [1.4, -0.64], [1.4, -0.71]], "moved_with_spin": false, "rise_in_the_cell's_pressure_from_start_to_top_GPa": -0.28, "estimated_change_at_a_relaxed_volume_eV": {"barrier": -0.01}}}], "run_times": ["r²SCAN relaxations and elastic bands in our DFT code, for a hop into a vacancy, 3 runs (99 atoms): 30 to 52 s each on one H200.", "searches for lower electronic states, and single points in r²SCAN, PBEsol and RPBE, in our DFT code, 7 runs (99 to 100 atoms): 28 to 94 s each on one H200.", "a search for paths on the learned potential PET-MAD-S 1.6, 4 runs (99 atoms): 43 to 522 s each on 4 vCPUs (AMD EPYC).", "r²SCAN relaxations and elastic bands in our DFT code, for a hop into a vacancy, 4 runs (99 atoms): 271 to 911 s each on 16 vCPUs (AMD EPYC 9755, Intel Xeon, Intel Xeon 6975P-C).", "searches for lower electronic states, and single points in r²SCAN, PBEsol and RPBE, in our DFT code, 4 runs (99 atoms): 40 to 135 s each on one H100.", "r²SCAN relaxations in our DFT code, of a guest on the host's site, 4 runs (100 atoms): 123 to 195 s each on 8 vCPUs (AMD EPYC).", "searches for lower electronic states, and single points in r²SCAN, PBEsol and RPBE, in our DFT code, 4 runs (100 atoms): 945 to 1,832 s each on 16 vCPUs (AMD EPYC 9755, Intel Xeon 6975P-C).", "r²SCAN relaxations and elastic bands in our DFT code, for a hop into a vacancy (99 atoms): 34 s on one H100.", "r²SCAN relaxation of an element's crystal in our DFT code, 2 runs (1 to 2 atoms): 9 to 12 s each on 8 vCPUs (AMD EPYC).", "PBEsol relaxation of an element's crystal in our DFT code, 2 runs (1 to 2 atoms): 7 to 8 s each on 8 vCPUs (AMD EPYC).", "RPBE relaxation of an element's crystal in our DFT code, 2 runs (1 to 2 atoms): 8 s each on 8 vCPUs (AMD EPYC)."]}